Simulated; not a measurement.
{"title": "HF splitting its H–F bond over GaCl and N, with a second HF as the proton's relay, on GaN(0001), with three Cl for every four top Ga atoms, at site 2", "sort": "a cation's further halogenation", "process": "chemical etching, by neutral molecules or atoms in a vacuum, with no ions, light or solvent", "equation": "*GaCl + *N + HF(g) + HF(g) → *GaCl–F + *N–H + HF(g), where F115 is shared with Ga90 and Ga94", "notation": "A star marks an atom that is bound to the rest of the solid, a dot a dangling bond, and (g) one molecule or atom in the gas. A cation is written with every halogen that touches it, shared ones included, and without its other anions, so that isn't its valence.", "surface": "GaN(0001), with three Cl for every four top Ga atoms.", "molecules": ["HF, hydrogen fluoride"], "series": [{"series": "A molecule parts over two of the surface's atoms (the etchant: HF; the surface: GaN(0001), with three Cl for every four top Ga atoms; the site: 2; the cation's halogens: Cl; the atoms to which its halves are drawn: Ga and N)", "what_changes": "the proton's relay", "here": "HF"}], "method": {"slab": "The slab was cut from the bulk crystal, with 4 bilayers, and H on three in four of the back's N atoms, which fills its bands. The lowest 2 bilayers and those H are held. The best arrangements from annealing with the learned potential PET-MAD-S were at most 0.01 eV lower in DFT. For this record DFT relaxed all but the 57 held atoms of the slab's 114 (Ga₄₈N₄₈H₉Cl₉), in a periodic cell of 11.01 by 11.01 Å at 120° (1.05 nm²) that is 27.5 Å high.", "dft": "Plane-wave PAW DFT, with a cutoff of 570 eV (around which the plane waves fade out), a 2×2 mesh of k-points shifted from Γ by 0.5 and 0.5 of a step, Gaussian smearing of 0.01 eV and a dipole correction. Each gas is one molecule in a box, at the same cutoff. Structures were converged on r²SCAN+rVV10's own forces, to 0.03 eV/Å unless a doubt says otherwise, by our optimiser, in which a learned potential only chooses the next point. Each energy is then a single point with a search for lower electronic states, magnetic ones included. The values in HSE06-D3(BJ), rev-vdW-DF2, RPBE and ωB97M-V are such single points on r²SCAN+rVV10's structures, and not those methods' own minima or saddles. RPBE has no dispersion term, so can put a state that dispersion binds, as it does a large adsorbed molecule, far too high.", "search": "Paths were searched with the potential PET-MAD (PET-MAD-S 1.6, learned from r²SCAN without spin), with D3(BJ) added. From 3 choices of reacting atoms it relaxed 179 poses with the bonds half made, tried to climb from 28 of them to saddles, and drove the bonds from 16 other starts, and found 13 paths, repeats included. 5 of the lowest paths were then tried in DFT. The record gives one that runs downhill from the gas if there is one, and otherwise the lowest, preferring those without side reactions. Each saddle has a negative curvature in DFT, and was followed down on both sides. A lower path, or another reaction altogether, may exist. Any barrier between the gas and the path's start wasn't searched for in DFT. Beside those counts, a second search from 40 new starts, with another learned potential, offered DFT two further paths. The lowest product was also sought by a second search, from new starts.", "zero_point_terms": "They are harmonic, from the vibrations of 12 atoms at and around the reacting bonds, with all the others held.", "warnings": "The optimiser's points go through the program's interface for dynamics, which can warn of a trajectory's energy whenever the search jumps to an unrelated structure. A real change of electronic state at a given structure shows against its single point, and is then listed as a doubt."}, "known_errors": ["This sort of step hasn't been checked against measurements. Where 17 saddles from the same search were set against experiments, mostly for small molecules on silicon and metals, r²SCAN+rVV10's energy from the gas was off by 0.38 eV on average (70% of their mean size), and too low in 16.", "In a random 44 steps with a whole barrier, a harder search from another seed moved that by a mean 0.04 eV (3%), and lowered no highest saddle by over 0.05 eV, but in two it found only a barrier 0.3 or 0.5 eV (5 or 48%) higher. Of eight with a partial or stray path, it lowered one by 1.05 eV (75% of those barriers' mean). Of 11 with no barrier, it gave a saddle in one. ", "Energies are electronic ones, extrapolated to no smearing, with no zero-point, thermal or entropy terms and no spin–orbit coupling. They hold for this slab and coverage, and the slab's size wasn't varied for this case."], "doubts": ["Some of these results are doubtful; see the notes after them."], "reacting_bonds": {"mechanism_searched": "The molecule's F goes to Ga. Its H goes to N. The proton goes by way of a second HF, which takes it and gives up one of its own.", "site_and_mechanism": "over two bonded atoms", "bonds_to_form": ["Ga91–F115", "F117–H116", "N79–H118"], "bonds_to_break": ["F115–H116", "F117–H118"], "bonds_free_to_break_or_stay": ["Ga91–N79"]}, "outcome": "Two saddles were found on the path. The reacting atom loses a halogen on the way, and only regains one once the second molecule has left, so the path doesn't end in the named product.", "values": [{"quantity": "barrier, for a later part of the step", "definition": "The energy of saddle 1 less that of the adsorbed complex. It's the path's largest rise from a minimum to a later saddle. The path itself starts 0.31 eV above the latter, and no barrier between those two was calculated.", "eV": {"r²SCAN+rVV10": 1.86, "HSE06-D3(BJ)": 1.88, "rev-vdW-DF2": 1.84, "RPBE": 1.95, "ωB97M-V": 1.89}, "agreement": "The slab's 4 methods with dispersion span 0.05 eV, or 3% of r²SCAN+rVV10's value.", "zero_point_term_to_add_eV": {"r²SCAN+rVV10": -0.04}}, {"quantity": "saddle's energy from the gas, for a later part of the step", "definition": "The energy of saddle 1 less that of the reactants apart. It's negative where the saddle lies below the gas's level.", "eV": {"r²SCAN+rVV10": 0.66, "HSE06-D3(BJ)": 0.99, "rev-vdW-DF2": 1.13, "RPBE": 2.25, "ωB97M-V": 0.92}, "agreement": "The slab's 4 methods with dispersion agree on the sign, and span 0.47 eV, or 71% of r²SCAN+rVV10's value. RPBE, without dispersion, has the same sign as r²SCAN+rVV10.", "zero_point_term_to_add_eV": {"r²SCAN+rVV10": 0.04}}, {"quantity": "reverse barrier, for a part of the step", "definition": "The energy of saddle 1 less that of intermediate 1. It's the largest such rise on the way back from the path's end.", "eV": {"r²SCAN+rVV10": 0.78, "HSE06-D3(BJ)": 0.77, "rev-vdW-DF2": 0.72, "RPBE": 0.78, "ωB97M-V": 0.84}, "agreement": "The slab's 4 methods with dispersion span 0.12 eV, or 15% of r²SCAN+rVV10's value.", "zero_point_term_to_add_eV": {"r²SCAN+rVV10": -0.15}}, {"quantity": "largest rise", "definition": "Each method's own largest rise from one state to a later one, between the reactants and the products, among the states that it calculated. In r²SCAN+rVV10 it's from the adsorbed complex to saddle 1.", "eV": {"r²SCAN+rVV10": 1.86, "HSE06-D3(BJ)": 1.88, "rev-vdW-DF2": 1.84, "RPBE": 2.25, "ωB97M-V": 1.89}, "agreement": "The slab's 4 methods with dispersion span 0.05 eV, or 3% of r²SCAN+rVV10's value.", "zero_point_term_to_add_eV": {"r²SCAN+rVV10": -0.04}}, {"quantity": "adsorption energy", "definition": "The energy of the adsorbed complex less that of the reactants apart. It's negative where the gas binds, before it reacts. Only places near the reacting sites were searched.", "eV": {"r²SCAN+rVV10": -1.2, "HSE06-D3(BJ)": -0.89, "rev-vdW-DF2": -0.72, "RPBE": 0.29, "ωB97M-V": -0.97}, "agreement": "The slab's 4 methods with dispersion agree on the sign, and span 0.48 eV, or 40% of r²SCAN+rVV10's value. RPBE, without dispersion, has the opposite sign to r²SCAN+rVV10.", "zero_point_term_to_add_eV": {"r²SCAN+rVV10": 0.08}}, {"quantity": "reaction energy", "definition": "The energy of the products apart less that of the reactants apart. It's negative where the step releases energy. The surface after was relaxed from this path's end, and may not be in its lowest form.", "eV": {"r²SCAN+rVV10": 0.5, "HSE06-D3(BJ)": 0.76, "rev-vdW-DF2": 0.79, "RPBE": 1.51, "ωB97M-V": 0.7}, "agreement": "The slab's 4 methods with dispersion agree on the sign, and span 0.29 eV, or 58% of r²SCAN+rVV10's value. RPBE, without dispersion, has the same sign as r²SCAN+rVV10.", "zero_point_term_to_add_eV": {"r²SCAN+rVV10": 0.12}}, {"quantity": "reaction energy to the lowest product found", "definition": "The same equation's energy, to the lowest product of a separate search over sites and conformers, which a learned potential proposed and DFT relaxed. No path to that product was calculated. This case's series take this value. Its route or site: over two bonded atoms. In it N78 is bonded to H118, Ga66, Ga88 and Ga90; Ga91 is bonded to F115, N79, N82 and Cl110; F115 is bonded to Ga91 and Ga92; H118 is bonded to N78. The lowest product also has Ga87–Cl113 formed, and Ga92–Cl109 parted, which its energy includes.", "eV": {"r²SCAN+rVV10": 0.31, "HSE06-D3(BJ)": 0.53, "rev-vdW-DF2": 0.63, "RPBE": 1.27, "ωB97M-V": 0.4}, "agreement": "The slab's 4 methods with dispersion agree on the sign, and span 0.32 eV, or 103% of r²SCAN+rVV10's value. RPBE, without dispersion, has the same sign as r²SCAN+rVV10."}, {"quantity": "reaction energy before anything leaves, with further reactions", "definition": "The energy of the path's end less that of the reactants apart. It isn't that of the equation as written, since other bonds have changed too (in the path's end, Cl113–H116 formed, and Ga91–Cl110 parted).", "eV": {"r²SCAN+rVV10": 0.3, "HSE06-D3(BJ)": 0.74, "rev-vdW-DF2": 0.71, "RPBE": 1.89, "ωB97M-V": 0.64}, "agreement": "The slab's 4 methods with dispersion agree on the sign, and span 0.44 eV, or 147% of r²SCAN+rVV10's value. RPBE, without dispersion, has the same sign as r²SCAN+rVV10.", "zero_point_term_to_add_eV": {"r²SCAN+rVV10": 0.15}}, {"quantity": "desorption energy of what leaves, with further reactions", "definition": "The energy of the products apart less that of the path's end. It includes the surface's relaxation afterwards, and no barrier to it was searched for. In r²SCAN+rVV10 its surface after the step lies 0.19 eV above the lowest product found, so a better way to the gas may need up to that much less. It isn't that of the equation as written, since other bonds have changed too (in the path's end, Cl113–H116 formed, and Ga91–Cl110 parted).", "eV": {"r²SCAN+rVV10": 0.21, "HSE06-D3(BJ)": 0.02, "rev-vdW-DF2": 0.08, "RPBE": -0.39, "ωB97M-V": 0.06}, "agreement": "The slab's 4 methods with dispersion agree on the sign, and span 0.19 eV, or 90% of r²SCAN+rVV10's value. RPBE, without dispersion, has the opposite sign to r²SCAN+rVV10.", "zero_point_term_to_add_eV": {"r²SCAN+rVV10": -0.02}}], "notes": ["Where two minima follow each other on the path, the saddle between them wasn't located. They can differ in conformation or in bonding."], "states": {"about": "All of these are r²SCAN+rVV10's, unless a key names another method. An atom's number is its place in the cell, and a bonded neighbour is any atom within about 1.3 times the sum of the covalent radii, which at a saddle can be a mere contact. Energies count from the surface before the step, with any arriving gas far away. An imaginary wavenumber is from DFT's curvature along a direction that the optimiser's model gave, so its size is a lower limit. Stiff vibrations are the harmonic ones above 1300 cm⁻¹, of the atoms around the reacting bonds alone. A slab's gap and edges are those of the whole thin slab at its k-points, surface states and underside included, so they aren't the material's own. Those points omit Γ, so they can overstate even the slab's gap, and serve only to compare states. Where a molecule has no bound empty level, its LUMO is a state of its box. The dipole is the whole cell's, and is positive where its positive end is on top.", "in_order": [{"state": "the surface before the step", "is": "a minimum", "lengths_Å": {"Ga91–N79": 1.95}, "bonded_neighbours_Å": {"N79": "Ga67 1.93, Ga89 1.94, Ga91 1.95, Ga92 1.98", "Ga91": "N82 1.94, N79 1.95, N78 1.97, Cl110 2.17"}, "bader_charges_e": {"N79": -1.64, "Ga91": 1.66}, "gap_eV": {"r²SCAN+rVV10": 3.03, "HSE06-D3(BJ)": 3.75}, "band_edges_from_the_vacuum_eV": {"r²SCAN+rVV10": {"highest_filled": -7.92, "lowest_empty": -4.89}, "HSE06-D3(BJ)": {"highest_filled": -8.5, "lowest_empty": -4.75}}, "dipole_e_Å": -2.03}, {"state": "the first arriving gas", "is": "a molecule of HF", "lengths_Å": {"F115–H116": 0.92}, "stiff_vibrations_per_cm": [4095], "bonded_neighbours_Å": {"F115": "H116 0.92", "H116": "F115 0.92"}, "bader_charges_e": {"F115": -0.72, "H116": 0.72}, "homo_lumo_gap_eV": {"r²SCAN+rVV10": 9.73, "HSE06-D3(BJ)": 10.74}}, {"state": "the second arriving gas", "is": "a molecule of HF", "lengths_Å": {"F117–H118": 0.92}, "stiff_vibrations_per_cm": [4095], "bonded_neighbours_Å": {"F117": "H118 0.92", "H118": "F117 0.92"}, "bader_charges_e": {"F117": -0.72, "H118": 0.72}, "homo_lumo_gap_eV": {"r²SCAN+rVV10": 9.73, "HSE06-D3(BJ)": 10.74}}, {"state": "the adsorbed complex", "is": "a minimum off the path, the lowest that was found with the gas whole, which may lie at another site", "energy_eV": -1.2, "lengths_Å": {"F117–H116": 3.55, "F115–H116": 1.06, "F117–H118": 1.06, "F117–Ga92": 1.92, "F115–Ga91": 1.93}, "stiff_vibrations_per_cm": [1771, 1828], "bonded_neighbours_Å": {"Ga91": "N78 1.90, N79 1.92, N82 1.92, F115 1.93", "Ga92": "N83 1.91, N80 1.91, N79 1.93, F117 1.92", "F115": "H116 1.06, Ga91 1.93", "H116": "F115 1.06, Cl112 1.66", "F117": "H118 1.06, Ga92 1.92", "H118": "F117 1.06, Cl110 1.62"}, "bader_charges_e": {"Ga91": 1.75, "Ga92": 1.77, "F115": -0.74, "H116": 0.65, "F117": -0.74, "H118": 0.65, "sum over the atoms from the gas": -0.17}, "gap_eV": {"r²SCAN+rVV10": 1.99, "HSE06-D3(BJ)": 2.72}, "dipole_e_Å": -2.16, "other_bonds_since_the_reactants": "Ga87–Cl114, Ga88–Cl107, Ga89–Cl110, Ga92–F117, Ga93–Cl109, Cl110–H118 and Cl112–H116 formed, and Ga85–Cl106, Ga87–Cl107, Ga88–Cl108, Ga89–Cl109, Ga90–Cl107, Ga91–Cl110, Ga92–Cl109 and Ga93–Cl111 parted"}, {"state": "the path's start", "is": "a minimum", "energy_eV": -0.89, "lengths_Å": {"Ga91–F115": 1.93, "F117–H116": 2.5, "N79–H118": 2.85, "F115–H116": 1.06, "F117–H118": 1.06, "Ga91–N79": 1.93}, "other_bonds_since_the_reactants": "Ga87–Cl114, Ga88–Cl107, Ga89–Cl110, Ga92–F117, Ga93–Cl109, Ga96–Cl108, Cl110–H118 and Cl113–H116 formed, and Ga85–Cl106, Ga87–Cl107, Ga88–Cl108, Ga89–Cl109, Ga90–Cl107, Ga91–Cl110, Ga92–Cl109, Ga92–Cl114 and 2 more parted"}, {"state": "saddle 1", "is": "a saddle", "energy_eV": 0.66, "lengths_Å": {"Ga91–F115": 1.94, "F117–H116": 2.41, "N79–H118": 1.33, "F115–H116": 1.04, "F117–H118": 1.14, "Ga91–N79": 1.95}, "angles_deg": {"H116–F115–Ga91": 110, "N79–Ga91–F115": 101, "F115–H116–F117": 87, "H118–F117–H116": 84, "F117–H118–N79": 152, "Ga91–N79–H118": 86}, "imaginary_wavenumber_per_cm": 865, "stiff_vibrations_per_cm": [1642, 2018], "bonded_neighbours_Å": {"N79": "H118 1.33, Ga91 1.95, Ga89 2.01, Ga67 2.03, Ga92 2.21", "Ga91": "N78 1.88, N82 1.90, N79 1.95, F115 1.94", "F115": "H116 1.04, Ga91 1.94", "H116": "F115 1.04", "F117": "H118 1.14, Ga92 1.88", "H118": "F117 1.14, N79 1.33"}, "bader_charges_e": {"N79": -1.69, "Ga91": 1.74, "F115": -0.73, "H116": 0.67, "F117": -0.72, "H118": 0.6}, "gap_eV": {"r²SCAN+rVV10": 1.98, "HSE06-D3(BJ)": 2.7}, "dipole_e_Å": -2.25, "other_bonds_since_the_reactants": "Ga87–Cl114, Ga88–Cl107, Ga89–Cl110, Ga92–F117, Ga93–Cl109 and Ga96–Cl108 formed, and Ga85–Cl106, Ga87–Cl107, Ga88–Cl108, Ga89–Cl109, Ga90–Cl107, Ga91–Cl110, Ga92–Cl109, Ga93–Cl111 and 1 more parted"}, {"state": "intermediate 1", "is": "a minimum", "energy_eV": -0.12, "lengths_Å": {"Ga91–F115": 1.92, "F117–H116": 2.31, "N79–H118": 1.01, "F115–H116": 1.04, "F117–H118": 1.87, "Ga91–N79": 1.91}, "stiff_vibrations_per_cm": [2055, 3622], "bonded_neighbours_Å": {"N79": "H118 1.01, Ga91 1.91, Ga67 1.92, Ga89 1.96", "Ga91": "N78 1.89, N82 1.91, N79 1.91, F115 1.92", "F115": "H116 1.04, Ga91 1.92", "H116": "F115 1.04", "F117": "Ga92 1.75", "H118": "N79 1.01"}, "bader_charges_e": {"N79": -1.47, "Ga91": 1.77, "F115": -0.73, "H116": 0.67, "F117": -0.74, "H118": 0.35}, "gap_eV": {"r²SCAN+rVV10": 2.12, "HSE06-D3(BJ)": 2.84}, "dipole_e_Å": -2.19, "other_bonds_since_the_reactants": "Ga87–Cl114, Ga88–Cl107, Ga89–Cl110, Ga92–F117, Ga93–Cl109 and Ga96–Cl108 formed, and N79–Ga92, Ga85–Cl106, Ga87–Cl107, Ga88–Cl108, Ga89–Cl109, Ga90–Cl107, Ga91–Cl110, Ga93–Cl111 and 1 more parted"}, {"state": "intermediate 2", "is": "a minimum", "energy_eV": 0.01, "lengths_Å": {"Ga91–F115": 1.91, "F117–H116": 1.33, "N79–H118": 1.01, "F115–H116": 1.02, "F117–H118": 2.2, "Ga91–N79": 1.92}, "other_bonds_since_the_reactants": "Ga87–Cl114, Ga88–Cl107, Ga89–Cl110, Ga92–F117, Ga93–Cl109 and Ga96–Cl108 formed, and N79–Ga92, Ga87–Cl107, Ga88–Cl108, Ga89–Cl109, Ga90–Cl107, Ga91–Cl110, Ga93–Cl111 and Ga96–Cl114 parted"}, {"state": "saddle 2", "is": "a saddle", "energy_eV": 0.46, "lengths_Å": {"Ga91–F115": 1.79, "F117–H116": 0.99, "N79–H118": 1.01, "F115–H116": 1.74, "F117–H118": 2.46, "Ga91–N79": 1.94}, "angles_deg": {"H116–F115–Ga91": 101, "N79–Ga91–F115": 118, "F115–H116–F117": 124, "H118–F117–H116": 105, "F117–H118–N79": 107, "Ga91–N79–H118": 103}, "imaginary_wavenumber_per_cm": 621, "stiff_vibrations_per_cm": [2730, 3486], "bonded_neighbours_Å": {"N79": "H118 1.01, Ga67 1.93, Ga91 1.94, Ga89 1.96", "Ga91": "F115 1.79, N78 1.90, N82 1.92, N79 1.94", "F115": "Ga91 1.79", "H116": "F117 0.99", "F117": "H116 0.99, Ga92 1.99", "H118": "N79 1.01"}, "bader_charges_e": {"N79": -1.46, "Ga91": 1.79, "F115": -0.76, "H116": 0.74, "F117": -0.78, "H118": 0.31}, "gap_eV": {"r²SCAN+rVV10": 2.71, "HSE06-D3(BJ)": 3.47}, "dipole_e_Å": -1.95, "other_bonds_since_the_reactants": "Ga86–Cl111, Ga87–Cl114, Ga88–Cl107, Ga89–Cl110, Ga92–F117, Ga93–Cl109 and Ga96–Cl108 formed, and N79–Ga92, Ga87–Cl107, Ga88–Cl108, Ga89–Cl109, Ga91–Cl110, Ga93–Cl111 and Ga96–Cl114 parted"}, {"state": "the path's end", "is": "a minimum", "energy_eV": 0.3, "lengths_Å": {"Ga91–F115": 1.77, "F117–H116": 1.1, "N79–H118": 1.01, "F115–H116": 2.46, "F117–H118": 2.3, "Ga91–N79": 1.95}, "stiff_vibrations_per_cm": [1469, 3509], "bonded_neighbours_Å": {"N79": "H118 1.01, Ga67 1.93, Ga91 1.95, Ga89 1.96", "Ga91": "F115 1.77, N78 1.91, N82 1.94, N79 1.95", "F115": "Ga91 1.77", "H116": "F117 1.10, Cl113 1.58", "F117": "H116 1.10, Ga92 1.96", "H118": "N79 1.01"}, "bader_charges_e": {"N79": -1.45, "Ga91": 1.81, "F115": -0.76, "H116": 0.63, "F117": -0.74, "H118": 0.3}, "gap_eV": {"r²SCAN+rVV10": 2.96, "HSE06-D3(BJ)": 3.7}, "dipole_e_Å": -1.9, "other_bonds_since_the_reactants": "Ga86–Cl111, Ga87–Cl114, Ga88–Cl107, Ga89–Cl110, Ga92–F117, Ga93–Cl109, Ga96–Cl108 and Cl113–H116 formed, and N79–Ga92, Ga87–Cl107, Ga88–Cl108, Ga89–Cl109, Ga91–Cl110, Ga93–Cl111 and Ga96–Cl114 parted"}, {"state": "the surface after the step", "is": "a minimum", "lengths_Å": {"Ga91–F115": 2.03, "N79–H118": 1.01, "Ga91–N79": 2.0}, "stiff_vibrations_per_cm": [3475], "bonded_neighbours_Å": {"N79": "H118 1.01, Ga67 1.92, Ga89 1.93, Ga91 2.00", "Ga91": "N78 1.91, N82 1.96, N79 2.00, F115 2.03, Cl110 2.38", "F115": "Ga91 2.03, Ga90 2.05, Ga94 2.29", "H118": "N79 1.01"}, "bader_charges_e": {"N79": -1.44, "Ga91": 1.77, "F115": -0.78, "H118": 0.29}, "gap_eV": {"r²SCAN+rVV10": 3.03, "HSE06-D3(BJ)": 3.76}, "band_edges_from_the_vacuum_eV": {"r²SCAN+rVV10": {"highest_filled": -7.65, "lowest_empty": -4.62}, "HSE06-D3(BJ)": {"highest_filled": -8.23, "lowest_empty": -4.48}}, "dipole_e_Å": -1.87, "other_bonds_since_the_reactants": "Ga88–Cl110, Ga89–Cl110, Ga90–F115, Ga94–F115, Ga96–Cl108 and Ga96–Cl112 formed, and N79–Ga92 and Ga96–Cl114 parted"}, {"state": "the leaving gas", "is": "a molecule of HF", "lengths_Å": {"F117–H116": 0.92}, "stiff_vibrations_per_cm": [4093], "bonded_neighbours_Å": {"H116": "F117 0.92", "F117": "H116 0.92"}, "bader_charges_e": {"H116": 0.72, "F117": -0.72}, "homo_lumo_gap_eV": {"r²SCAN+rVV10": 9.74, "HSE06-D3(BJ)": 10.74}}]}, "structures": {"about": "Positions in Å of the reacting groups and the atoms that hold them, with the vacuum along +z. The minima and saddles are r²SCAN+rVV10's. The slab is periodic in its plane, so two bonded atoms may be printed a cell apart.", "the path's start": "Ga67 3.66 6.36 12.77; N78 3.71 3.15 14.73; N79 3.66 6.36 14.73; N82 6.41 4.78 14.70; Ga89 1.83 6.38 15.40; Ga91 4.59 4.75 15.26; Ga92 4.61 7.97 15.26; Cl110 2.13 6.46 17.62; Cl113 7.09 6.40 17.57; F115 4.77 5.03 17.16; H116 5.68 5.50 17.42; F117 4.49 7.68 17.16; H118 3.56 7.23 17.44", "saddle 1": "Ga67 3.66 6.37 12.83; N78 3.70 3.13 14.71; N79 3.65 6.36 14.85; N82 6.42 4.77 14.70; Ga89 1.72 6.34 15.44; Ga91 4.60 4.70 15.23; Ga92 4.74 8.20 15.39; Cl110 1.71 6.12 17.57; Cl113 6.94 6.34 17.58; F115 4.73 4.76 17.16; H116 5.57 5.31 17.45; F117 4.28 7.29 16.97; H118 3.83 6.65 16.13", "saddle 2": "Ga67 3.65 6.32 12.70; N78 3.72 3.13 14.67; N79 3.63 6.19 14.63; N82 6.45 4.77 14.69; Ga89 1.85 6.30 15.46; Ga91 4.63 4.67 15.31; Ga92 4.82 8.57 16.01; Cl110 2.29 5.54 17.46; Cl113 7.33 6.26 17.55; F115 4.97 4.60 17.06; H116 5.32 6.27 17.39; F117 4.68 7.01 17.24; H118 4.25 6.97 14.82", "the path's end": "Ga67 3.65 6.31 12.69; N78 3.70 3.14 14.66; N79 3.64 6.18 14.62; N82 6.45 4.78 14.71; Ga89 1.86 6.29 15.43; Ga91 4.62 4.67 15.35; Ga92 4.80 8.53 16.01; Cl110 2.38 5.40 17.37; Cl113 7.34 6.21 17.58; F115 5.06 4.21 17.01; H116 5.80 6.52 17.41; F117 4.83 6.85 17.02; H118 4.25 6.97 14.80"}, "notes_on_the_results": {"doubts": ["The slab is undoped, so the field of the crystal's spontaneous polarisation isn't screened by carriers. In the pattern that was calculated for this cell, two Cl in three lean into uneven bridges.", "By the adsorbed complex, Ga85–Cl106 parted too. The equation doesn't show that, and the energies include it.", "By saddle 1, Ga96–Cl108 formed too. The equation doesn't show that, and the energies include it.", "By saddle 2, Ga86–Cl111 formed too. The equation doesn't show that, and the energies include it.", "By the path's end, Cl113–H116 formed, and Ga91–Cl110 parted too. The equation doesn't show that, and the energies include it.", "By the surface after the step, Ga96–Cl114 parted too. The equation doesn't show that, and the energies include it.", "By the path's start Cl107, Cl108, Cl109, Cl110, Cl111 and Cl114 have already moved by over 1 Å, with Ga87–Cl114, Ga88–Cl107, Ga89–Cl110 and Ga93–Cl109 formed, and Ga85–Cl106, Ga87–Cl107, Ga88–Cl108, Ga89–Cl109, Ga90–Cl107, Ga91–Cl110, Ga92–Cl109, Ga92–Cl114 and 2 more parted. No saddle was located for that, and one may lie higher."]}, "run_times": ["search for the step's paths with the learned potential PET-MAD and D3(BJ) (118 atoms): 2,813 s on 16 vCPUs (Intel Xeon).", "starts for a second search with the learned potential PET-MAD and D3(BJ) (118 atoms): 285 s on 8 vCPUs (Intel Xeon).", "searches for saddles and their ends with a learned potential, and not DFT (118 atoms): 234 s on one shared H100.", "single points on a second search's paths with the learned potential PET-MAD and D3(BJ) (118 atoms): 275 s on 4 vCPUs (AMD EPYC).", "r²SCAN+rVV10 relaxation, with the learned potential PET-MAD choosing the steps, 13 runs (114 to 118 atoms): 83 to 294 s each on 16 vCPUs (AMD EPYC, Intel Xeon).", "r²SCAN+rVV10 single point, with a search for lower electronic states, 19 runs (114 to 118 atoms): 114 to 486 s each on 16 vCPUs (AMD EPYC, Intel Xeon, Intel Xeon 6975P-C, Intel Xeon Platinum 8259CL).", "r²SCAN+rVV10 relaxation of a molecule in the DFT code, with the learned potential PET-MAD choosing the steps, 2 runs (2 atoms): 11 to 28 s each on 8 vCPUs (AMD EPYC, Intel Xeon).", "r²SCAN+rVV10 single point of a molecule in the DFT code, with a search for lower electronic states, 2 runs (2 atoms): 17 to 23 s each on 8 vCPUs (AMD EPYC, Intel Xeon).", "r²SCAN+rVV10 search for saddles and their ends in the DFT code, with the learned potential PET-MAD choosing the steps (118 atoms): 3,268 s on 16 vCPUs (Intel Xeon).", "search for the lowest product with the learned potential PET-MAD and D3(BJ), 2 runs (116 to 118 atoms): 344 to 419 s each on 16 vCPUs (AMD EPYC).", "first guesses at the step's saddles with the learned potential PET-MAD and D3(BJ) (116 atoms): 385 s on 16 vCPUs (AMD EPYC).", "relaxations with a learned potential, and not DFT (116 atoms): 57 s on one shared H100.", "checks of the proposed structures with the learned potential PET-MAD and D3(BJ) (116 atoms): 27 s on 8 vCPUs (Intel Xeon).", "rev-vdW-DF2 single point, with a search for lower electronic states, 3 runs (114 to 118 atoms): 107 to 612 s each on 16 vCPUs (Intel Xeon).", "RPBE single point, with a search for lower electronic states, 3 runs (114 to 118 atoms): 88 to 197 s each on 16 vCPUs (AMD EPYC, Intel Xeon).", "HSE06-D3(BJ) single point, with a search for lower electronic states, 2 runs (116 to 118 atoms): 25 to 35 s each on one H100.", "ωB97M-V single point, with a search for lower electronic states, 2 runs (116 to 118 atoms): 61 to 73 s each on one H100.", "rev-vdW-DF2 single point of a molecule in the DFT code, with a search for lower electronic states, 2 runs (2 atoms): 9 to 19 s each on 8 vCPUs (AMD EPYC, Intel Xeon).", "RPBE single point of a molecule in the DFT code, with a search for lower electronic states, 2 runs (2 atoms): 5 to 6 s each on 8 vCPUs (AMD EPYC).", "HSE06-D3(BJ) single point of a molecule in the DFT code, with a search for lower electronic states, 2 runs (2 atoms): 10 to 12 s each on 8 vCPUs (AMD EPYC).", "ωB97M-V single point of a molecule in the DFT code, with a search for lower electronic states, 2 runs (2 atoms): 27 to 30 s each on 8 vCPUs (AMD EPYC).", "HSE06-D3(BJ) single point, with a search for lower electronic states (114 atoms): 1,270 s on 16 vCPUs (Intel Xeon).", "ωB97M-V single point, with a search for lower electronic states (114 atoms): 5,070 s on 16 vCPUs (Intel Xeon).", "rev-vdW-DF2 single points on 5 structures in the DFT code, with a search for lower electronic states (118 atoms): 942 s on 16 vCPUs (Intel Xeon).", "RPBE single points on 5 structures in the DFT code, with a search for lower electronic states (118 atoms): 747 s on 16 vCPUs (Intel Xeon).", "HSE06-D3(BJ) single points on 5 structures in the DFT code, with a search for lower electronic states (118 atoms): 122 s on one H100.", "ωB97M-V single points on 5 structures in the DFT code, with a search for lower electronic states (118 atoms): 295 s on one H100.", "r²SCAN+rVV10 force constants by finite differences in the DFT code, 7 runs (114 to 118 atoms): 730 to 2,494 s each on 16 vCPUs (AMD EPYC, Intel Xeon, Intel Xeon 6975P-C).", "r²SCAN+rVV10 force constants by finite differences in the DFT code, 2 runs (2 atoms): 25 to 56 s each on 8 vCPUs (AMD EPYC, Intel Xeon)."]}